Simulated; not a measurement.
{"material": "amorphous SiO₂/largely crystalline HfO₂ with an oxide layer of 50% La and 50% Sc", "family": "dipole layers between amorphous silica and largely crystalline hafnia", "design": {"dopant": "La", "codopant": "Sc", "share": 50}, "added_cations_1e14_per_cm2": {"La": 3.63, "Sc": 3.63}, "method": "Learned potentials made this structure. NEP89 quenched the two films, and PET-MAD relaxed them, and then, with every mass set to 25 u, melted the middle of the stack at 5000 K, held it at 3200 K for 4.5 ps, cooled it to 1400 K in 9 ps and then to 100 K, and relaxed it. r²SCAN at 500 eV (PAW, Γ point, dipole correction) then relaxed it for up to 12 steps, towards 0.12 eV/Å. Atoms tagged 0 stayed where the potentials put them, and those tagged 2 moved as one body. The undoped stacks' and crystalline oxides' values were calculated beforehand in the DFT code, with the same PAW files. A threshold shift is the vacuum step of a blank, which is the same stack with a layer of HfO₂, less this stack's.", "check_against_measurements": "This method missed its check: for six elements, differences between mean shifts were 0.32 V off, where 0.25 was allowed and predicting no change gives 0.44. That supports a large change's direction, and not its size. The other quantities are unchecked. Measured with Sc alone, in other stacks: −0.05 V for a whole film of its oxide, with fixed charge taken out (Adachi et al., ECS Transactions 11(4), 157, 2007).", "limits": "There is no silicon channel, gate metal or fixed charge, and the layer was put at the interface by hand. The potentials have no explicit long-range electrostatics. PET-MAD's energies favour large dipoles more than r²SCAN's do, so it probably exaggerates differences between layers. The slab's free faces can set its gap. The melt's height is fixed by an assumed volume for each oxide, which the added thickness mostly repeats.", "note": "This is one small glass. Its step scatters from glass to glass by 0.6 to 1.2 V, depending on the layer, so only the mean of many is a prediction. A state's shares are as the DFT code divides it among the atoms, and another division would give other shares.", "zero_of_the_shifts": "The blank only adds HfO₂ to HfO₂, which should shift nothing, yet its vacuum step lies 0.26 ± 0.05 V from that of the stack with no layer, for an unknown cause. So the zero of these shifts is unsure by about that much, and those from the blank were mostly more negative than the measured ones.", "threshold_shift_of_all_cells_V": {"mean": -0.437, "standard_error": 0.065, "cells": 128, "mean_from_the_stack_with_no_layer": -0.172}, "r2SCAN": {"vacuum_step_hafnia_less_silica_eV": -2.3, "slab_gap_eV": 2.783, "highest_filled_state_shares": {"Si": 0.04, "O": 0.96, "Hf": 0.0, "La": 0.0, "Sc": 0.0}, "lowest_empty_state_shares": {"Si": 0.0, "O": 0.38, "Hf": 0.57, "La": 0.03, "Sc": 0.02}, "threshold_shift_V": 0.791, "largest_force_left_eV_per_angstrom": 0.1, "dopants": {"La": {"effective_coordination_number": 4.99, "oxygen_bond_angstrom": 2.45, "share_of_its_oxygens_on_Si": 0.41, "share_of_its_oxygens_on_Hf": 0.55}, "Sc": {"effective_coordination_number": 4.9, "oxygen_bond_angstrom": 2.086, "share_of_its_oxygens_on_Si": 0.38, "share_of_its_oxygens_on_Hf": 0.5}}, "Si_O_Si_bridges": 43, "oxygens_on_one_Si": 11, "O_O_bonds": 0}, "structure_from_the_learned_potentials": {"cell_angstrom": [10.5, 10.5, 29.0], "elements": "Si O O O O O O Si O Si O O Si O Si Si O O O O O O O Si O Si Si Si O Si O O Si O Si O O O Si Si O O O O O O Si Si O O O O O O Si Si O O O O O Si Si O O O O Si O Si O Si O Hf Hf O Hf Hf Hf O O Hf Hf O O Hf Hf O Hf O O O O O O O Hf O Hf Hf O O O Hf O O O O O O Hf O O Hf O O O Hf O O O Hf O O O Hf O Hf O O O O O O O Hf Hf O Hf Hf O O O O O O La O La O Sc O O O O La O La Sc Sc O O O Sc", "tags": "00010101010100010110011010101001110000010110100111100011001011001011111012222121222122121121212221111221221122111111122222211221112121211221211111111111111111111111", "positions_angstrom": [[4.192, 7.309, 6.148], [10.113, 2.678, 6.824], [5.676, 0.878, 5.026], [2.834, 6.167, 12.184], [7.445, 2.252, 6.532], [4.61, 3.991, 14.112], [2.158, 2.069, 6.303], [4.95, 9.58, 10.991], [2.629, 6.923, 5.921], [3.117, 1.38, 11.708], [1.363, 6.406, 8.249], [3.786, 0.17, 10.901], [7.486, 5.762, 8.483], [6.693, 7.176, 8.369], [5.198, 10.013, 5.845], [9.54, 10.386, 9.323], [8.448, 8.192, 6.282], [7.594, 5.188, 10.024], [7.836, 6.857, 14.355], [10.499, 6.681, 5.881], [5.989, 3.708, 5.158], [1.936, 2.104, 10.837], [0.083, 8.811, 9.262], [3.377, 1.341, 7.098], [3.926, 2.424, 16.354], [1.363, 6.176, 6.621], [9.597, 0.881, 12.271], [5.959, 2.256, 5.908], [4.439, 8.307, 11.972], [1.162, 3.162, 6.984], [6.44, 9.789, 6.866], [10.396, 6.57, 14.248], [0.908, 7.446, 9.529], [10.47, 10.414, 13.352], [8.837, 1.728, 7.129], [5.156, 6.067, 5.789], [8.263, 9.516, 8.685], [6.666, 4.734, 7.528], [5.213, 7.354, 8.986], [1.513, 10.229, 13.876], [4.788, 8.552, 5.242], [5.829, 1.648, 13.639], [4.544, 6.39, 10.096], [4.737, 2.256, 7.008], [9.33, 0.042, 10.947], [1.644, 3.34, 8.54], [6.424, 5.077, 5.934], [6.682, 0.382, 13.091], [6.231, 10.3, 11.656], [2.517, 0.736, 13.071], [2.391, 7.917, 10.213], [8.926, 6.031, 7.799], [8.643, 1.626, 8.736], [3.774, 10.405, 6.514], [5.287, 3.092, 13.002], [7.288, 5.13, 11.622], [4.245, 7.67, 7.746], [7.83, 5.786, 5.434], [5.333, 8.855, 9.65], [1.404, 4.589, 6.298], [0.307, 6.374, 10.6], [8.997, 5.724, 14.036], [8.938, 6.659, 6.288], [8.978, 0.225, 6.516], [1.554, 4.483, 13.726], [2.813, 1.052, 8.596], [6.474, 6.441, 12.06], [1.6, 1.816, 9.26], [0.408, 0.808, 9.072], [3.474, 7.146, 11.111], [6.48, 3.804, 12.132], [8.029, 9.513, 7.074], [6.451, 9.571, 14.063], [9.551, 1.522, 23.547], [4.303, 9.355, 22.446], [0.804, 7.916, 23.97], [6.052, 1.52, 23.548], [0.848, 2.917, 18.49], [9.551, 6.771, 23.546], [2.701, 7.166, 18.653], [2.553, 8.239, 22.154], [7.801, 9.358, 22.449], [2.552, 6.768, 23.543], [5.46, 4.968, 17.876], [0.799, 5.476, 23.913], [0.802, 4.105, 22.445], [9.488, 5.321, 19.804], [7.797, 5.478, 23.92], [2.436, 0.247, 19.878], [0.842, 9.47, 20.279], [7.803, 2.67, 23.973], [0.174, 7.232, 16.912], [6.052, 2.991, 22.158], [4.569, 7.072, 14.668], [7.803, 7.92, 23.974], [4.301, 7.916, 23.972], [7.8, 4.108, 22.447], [0.806, 4.206, 20.295], [0.839, 8.196, 18.557], [7.45, 8.434, 18.659], [7.778, 9.516, 20.34], [2.552, 2.988, 22.152], [4.3, 2.667, 23.972], [6.029, 7.581, 13.595], [7.797, 0.229, 23.922], [9.54, 0.269, 21.962], [2.451, 5.764, 15.81], [1.43, 0.434, 15.372], [0.804, 2.667, 23.971], [2.548, 0.264, 21.961], [2.359, 5.616, 19.871], [5.698, 7.41, 19.078], [5.244, 2.256, 19.329], [4.249, 3.374, 18.146], [4.381, 9.854, 16.272], [8.118, 6.591, 19.121], [2.115, 9.773, 18.025], [0.802, 9.355, 22.445], [9.551, 8.243, 22.158], [6.047, 0.268, 21.962], [0.799, 0.226, 23.915], [4.302, 4.106, 22.445], [2.549, 5.514, 21.96], [7.12, 8.303, 16.601], [10.066, 4.517, 18.036], [6.052, 6.768, 23.546], [6.046, 5.517, 21.96], [6.156, 5.556, 19.717], [7.994, 1.568, 19.88], [0.513, 6.722, 19.884], [4.302, 0.225, 23.917], [4.276, 4.719, 20.228], [6.053, 8.241, 22.158], [4.29, 10.058, 20.271], [9.54, 5.518, 21.961], [6.214, 0.684, 19.935], [9.543, 0.442, 19.649], [9.552, 2.992, 22.158], [2.552, 1.519, 23.545], [2.963, 0.602, 16.678], [4.302, 5.474, 23.916], [9.18, 4.525, 15.129], [7.744, 4.378, 20.322], [0.744, 1.538, 20.046], [10.16, 2.362, 12.357], [2.713, 1.728, 18.452], [0.738, 4.432, 11.599], [4.134, 2.589, 11.959], [9.725, 2.025, 15.478], [8.726, 5.147, 12.5], [0.372, 5.26, 16.242], [8.329, 0.222, 15.815], [2.476, 4.351, 18.314], [1.862, 8.685, 14.024], [9.463, 9.217, 18.291], [9.316, 8.613, 15.577], [1.117, 3.234, 16.304], [4.37, 7.21, 17.006], [2.093, 6.651, 13.996], [2.848, 3.884, 15.091], [8.188, 0.897, 13.109], [6.424, 10.228, 18.201], [10.016, 1.549, 17.817], [6.437, 10.152, 16.224]]}, "structure_after_r2SCAN": {"cell_angstrom": [10.5, 10.5, 29.0], "elements": "Si O O O O O O Si O Si O O Si O Si Si O O O O O O O Si O Si Si Si O Si O O Si O Si O O O Si Si O O O O O O Si Si O O O O O O Si Si O O O O O Si Si O O O O Si O Si O Si O Hf Hf O Hf Hf Hf O O Hf Hf O O Hf Hf O Hf O O O O O O O Hf O Hf Hf O O O Hf O O O O O O Hf O O Hf O O O Hf O O O Hf O O O Hf O Hf O O O O O O O Hf Hf O Hf Hf O O O O O O La O La O Sc O O O O La O La Sc Sc O O O Sc", "tags": "00010101010100010110011010101001110000010110100111100011001011001011111012222121222122121121212221111221221122111111122222211221112121211221211111111111111111111111", "positions_angstrom": [[4.192, 7.309, 6.148], [10.113, 2.678, 6.824], [5.676, 0.878, 5.026], [2.777, 6.213, 12.176], [7.445, 2.252, 6.532], [4.391, 4.026, 13.999], [2.158, 2.069, 6.303], [4.822, 9.611, 10.945], [2.629, 6.923, 5.921], [2.988, 1.359, 11.682], [1.363, 6.406, 8.249], [3.564, 0.094, 10.887], [7.486, 5.762, 8.483], [6.693, 7.176, 8.369], [5.198, 10.013, 5.845], [9.534, 10.418, 9.288], [8.448, 8.192, 6.282], [7.542, 5.197, 10.032], [7.693, 7.019, 14.311], [10.499, 6.681, 5.881], [5.989, 3.708, 5.158], [1.802, 2.082, 10.818], [0.065, 8.827, 9.239], [3.377, 1.341, 7.098], [3.682, 2.729, 16.37], [1.363, 6.176, 6.621], [9.524, 0.896, 12.292], [5.959, 2.256, 5.908], [4.37, 8.329, 11.946], [1.162, 3.162, 6.984], [6.44, 9.789, 6.866], [10.238, 6.755, 14.2], [0.883, 7.467, 9.501], [10.319, 10.373, 13.377], [8.837, 1.728, 7.129], [5.156, 6.067, 5.789], [8.263, 9.516, 8.685], [6.666, 4.734, 7.528], [5.213, 7.354, 8.986], [1.374, 10.336, 13.919], [4.788, 8.552, 5.242], [5.733, 1.716, 13.676], [4.508, 6.39, 10.079], [4.737, 2.256, 7.008], [9.402, 0.118, 10.917], [1.644, 3.34, 8.54], [6.424, 5.077, 5.934], [6.538, 0.454, 13.033], [6.036, 10.448, 11.592], [2.368, 0.803, 13.068], [2.359, 7.929, 10.186], [8.926, 6.031, 7.799], [8.643, 1.626, 8.736], [3.774, 10.405, 6.514], [5.151, 3.117, 12.954], [7.167, 5.153, 11.618], [4.245, 7.67, 7.746], [7.83, 5.786, 5.434], [5.306, 8.861, 9.651], [1.404, 4.589, 6.298], [0.261, 6.408, 10.579], [8.856, 5.894, 13.992], [8.938, 6.659, 6.288], [8.978, 0.225, 6.516], [1.354, 4.615, 13.644], [2.813, 1.052, 8.596], [6.318, 6.431, 12.07], [1.573, 1.802, 9.22], [0.406, 0.793, 8.94], [3.431, 7.146, 11.078], [6.379, 3.807, 12.112], [8.029, 9.513, 7.074], [6.317, 9.645, 13.998], [9.211, 1.916, 23.5], [3.964, 9.75, 22.399], [0.465, 8.311, 23.923], [5.712, 1.915, 23.5], [0.539, 3.23, 18.456], [9.211, 7.166, 23.498], [2.376, 7.493, 18.593], [2.213, 8.633, 22.106], [7.461, 9.753, 22.402], [2.213, 7.162, 23.496], [5.136, 5.316, 17.846], [0.459, 5.87, 23.865], [0.462, 4.499, 22.397], [9.162, 5.664, 19.74], [7.457, 5.872, 23.872], [2.109, 0.594, 19.836], [0.512, 9.824, 20.23], [7.464, 3.065, 23.926], [-0.096, 7.545, 16.855], [5.713, 3.385, 22.11], [4.467, 7.17, 14.686], [7.464, 8.314, 23.926], [3.962, 8.311, 23.924], [7.461, 4.502, 22.4], [0.476, 4.562, 20.261], [0.524, 8.539, 18.504], [7.154, 8.786, 18.589], [7.441, 9.869, 20.284], [2.213, 3.383, 22.105], [3.96, 3.062, 23.924], [5.866, 7.658, 13.539], [7.458, 0.623, 23.874], [9.2, 0.663, 21.915], [2.224, 5.977, 15.722], [1.229, 0.673, 15.338], [0.465, 3.061, 23.924], [2.208, 0.658, 21.914], [2.022, 5.965, 19.817], [5.393, 7.783, 19.023], [4.922, 2.607, 19.324], [3.931, 3.73, 18.144], [4.113, 10.161, 16.209], [7.795, 6.937, 19.059], [1.839, 10.099, 17.992], [0.463, 9.749, 22.398], [9.211, 8.637, 22.111], [5.708, 0.662, 21.914], [0.459, 0.62, 23.867], [3.962, 4.5, 22.397], [2.209, 5.908, 21.913], [6.826, 8.616, 16.552], [9.774, 4.842, 17.996], [5.713, 7.163, 23.499], [5.706, 5.912, 21.912], [5.837, 5.934, 19.662], [7.67, 1.915, 19.832], [0.175, 7.072, 19.815], [3.963, 0.62, 23.87], [3.943, 5.083, 20.186], [5.714, 8.636, 22.111], [3.96, 10.401, 20.233], [9.2, 5.912, 21.913], [5.9, 1.021, 19.867], [9.218, 0.794, 19.58], [9.212, 3.387, 22.111], [2.213, 1.913, 23.497], [2.718, 0.91, 16.668], [3.962, 5.869, 23.869], [9.009, 4.738, 15.125], [7.412, 4.751, 20.28], [0.414, 1.886, 20.023], [10.091, 2.364, 12.543], [2.412, 2.071, 18.442], [0.609, 4.441, 11.527], [4.076, 2.516, 11.877], [9.525, 2.298, 15.357], [8.602, 5.225, 12.498], [0.169, 5.545, 16.24], [8.087, 0.499, 15.714], [2.141, 4.694, 18.278], [1.802, 8.822, 14.131], [9.156, 9.541, 18.24], [9.015, 8.856, 15.47], [0.884, 3.494, 16.281], [4.076, 7.588, 16.941], [1.876, 6.797, 13.895], [2.644, 4.09, 15.025], [8.054, 0.913, 12.983], [6.14, 10.599, 18.104], [9.711, 1.87, 17.781], [6.185, 10.475, 16.117]]}, "run_times": ["melt and quench of 2 cells with the learned potential PET-MAD, 64 runs (164 atoms): 2,180 to 5,998 s each on 4 vCPUs (AMD EPYC, Intel Xeon).", "r²SCAN relaxation, 128 runs (164 atoms): 141 to 934 s each on 16 vCPUs (AMD EPYC, Intel Xeon).", "HSE06 single point, 4 runs (164 atoms): 595 to 769 s each on 16 vCPUs (AMD EPYC, Intel Xeon)."]}